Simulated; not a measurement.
{"property": "XPS core-level shifts at a defect", "host": "β-Si₃N₄", "formula": "Si3N4", "space_group": "P6_3/m", "defect": "Al on a site of Si next to Ti on a site of Si", "symbol": "Al_Si–Ti_Si(-1)", "charge": -1, "series": ["Core-level shifts of Al in β-Si₃N₄", "Core-level shifts of Ti in β-Si₃N₄", "Core-level shifts of the host's atoms around a guest on a site of Si next to Ti on a site of Si in β-Si₃N₄"], "method": "Every value is calculated by DFT, and not measured, in the plane-wave PAW program VASP 6.6.1. The cell has 168 sites, on a lattice from r²SCAN in our DFT code, with one mean-value k-point, a cutoff of 410 eV and the PAW files Al_GW, N, Si_GW and Ti_sv. The start is the lowest state of this charge in an earlier search of many sites, shapes and spins, in r²SCAN and HSE06. Its relaxation is in the meta-GGA r²SCAN, as a closed shell. That state's bonds, charges and core levels are used to choose at most three atoms, within 5.5 Å of the defect. On that structure, r²SCAN, the screened hybrid HSE06 and the GGA PBEsol give each one's binding energy as the difference of two total energies (ΔSCF), without and with a whole core hole. Its electron leaves the cell, the valence electrons relax, and the atoms and the other core electrons are held. The hole has no spin, and there is no spin–orbit coupling. Such an energy holds a constant of the PAW file, so only its shift is given, from a reference in the same supercell. Our own code aligns each cell with the perfect one by its far atoms' core levels, and takes out the potential of a charged defect's images, as Kumagai and Oba's point charges (Phys. Rev. B 89, 195205) in the crystal's calculated static permittivity. Bader charges are from critic2, with the smooth valence density summed in the whole density's basins, so they can differ from all-electron ones. The warm-ups start from neutral atoms' density, which in a charged cell draws a harmless warning from VASP's mixer (BRMIX).", "definitions": "A positive shift is to a higher binding energy. It's that between two peaks of one sample, with one Fermi level, in the limit of few defects. A defect that moves the Fermi level also moves all the peaks together, which isn't counted. A charged defect's own potential is counted, with no screening by free carriers or by a nearby defect of the other sign. The initial-state part is from the Kohn–Sham core level in the ground state, and the screening part is the rest, which is negative where the electrons screen the hole better than at the reference. The final state is the one that an SCF with a closed shell reached, and there are no satellites, widths or intensities. Few atoms lie beside a dilute defect, so a shift doesn't show that its peak could be seen. A small v is a vacancy.", "lab_check": "This method missed its lab check, whose mark was a mean miss of 25%. On 36 shifts of a host's atom with one or two known bonds changed, r²SCAN's mean miss was 0.63 eV, or 56% of the measured shifts' mean size (59% in HSE06 and 52% in PBEsol). Of the 34 that were measured at 0.3 eV or more, it gave 33 the right sign and 1 almost no shift, but it gave the smaller shift of Si–H in silicon the wrong sign. All are lines of O, C, Si, Ge or As, so no metal's line was checked, and none was measured at a lone defect in a bulk crystal. They are of the same bond at a surface, at an interface or in a film, where its strain, screening and charge differ. Our shift was too large in 13 of the 14 where our defect was charged (mostly O–H), and too small in 15 of the 22 where it was neutral. On 6 shifts between two forms of a guest, mostly in heavily doped or implanted samples, r²SCAN's mean miss was 2.55 eV (89%), with every sign right. Most of that miss is from two shifts in SiO₂ between forms of opposite charge, which it made about 2.5 times too large.", "known_error": "In our tests in r²SCAN, a cell about twice as large moved 35 shifts at 16 charged defects by a mean 0.02 eV (1.5% of their mean size) and at most 0.08, and 12 shifts at 6 neutral ones by a mean 0.04 eV (6%) and at most 0.15, at a deep defect in silicon. A cutoff of 600 eV with harder PAW files for the light elements moved 20 shifts by a mean 0.01 eV (0.7%). Like atoms' core levels in the perfect cells differ by up to 0.04 eV, and mostly by under 0.01, so a shift of under 0.1 eV means little. Searching 61 defects again, with three times the random moves, found a lower state at 7 of their 183 stable charges (4%).", "notes": ["In our tests on a few gas molecules, the frozen core of this PAW file for Al put two Al 2p shifts a mean 0.15 eV (12%) off all-electron ΔSCF's in PySCF."], "lines": [{"line": "Al 2p", "atom": "Al1", "which": "the defect's own Al", "neighbours_in_r²SCAN": "4 N at 1.82 to 1.83 Å", "Bader_charge_in_r²SCAN_e": 2.42, "against": "the line of Al_Si(-1) in the same crystal", "shift_eV": {"r²SCAN": 0.02, "HSE06": 0.03, "PBEsol": 0.02}, "agreement_between_methods": "The three methods agree that it's within 0.1 eV of zero. They span 0.01 eV.", "parts_in_r²SCAN_eV": {"initial_state": 0.07, "screening": -0.05}, "alignment_and_images_included_in_r²SCAN_eV": 0.03, "reference_sites_in_r²SCAN": [{"neighbours": "4 N at 1.83 Å", "Bader_charge_e": 2.42}]}, {"line": "Ti 2p", "atom": "Ti2", "which": "the defect's own Ti", "neighbours_in_r²SCAN": "4 N at 1.83 to 1.90 Å", "Bader_charge_in_r²SCAN_e": 2.03, "against": "the line of Ti_Si(0) in the same crystal", "shift_eV": {"r²SCAN": -0.69, "HSE06": -0.73, "PBEsol": -0.66}, "agreement_between_methods": "The three methods agree on the sign. They span 0.07 eV, or 10% of their mean size.", "parts_in_r²SCAN_eV": {"initial_state": -0.76, "screening": 0.07}, "alignment_and_images_included_in_r²SCAN_eV": -0.43, "reference_sites_in_r²SCAN": [{"neighbours": "4 N at 1.88 Å", "Bader_charge_e": 2.04}]}, {"line": "N 1s", "atom": "N4", "which": "the N whose bonds the defect changes most, or one of several such, which is on or near a site of its own, 1.8 Å from the nearest part of the defect", "neighbours_in_r²SCAN": "1 Si at 1.69 Å, 1 Al at 1.83 Å and 1 Ti at 1.83 Å", "Bader_charge_in_r²SCAN_e": -1.99, "against": "the line of N on the same kind of site in the perfect crystal", "shift_eV": {"r²SCAN": -1.67, "HSE06": -1.66, "PBEsol": -1.59}, "shift_from_the_mean_line_of_all_its_sites_eV": {"r²SCAN": -1.57, "HSE06": -1.56, "PBEsol": -1.5}, "agreement_between_methods": "The three methods agree on the sign. They span 0.08 eV, or 5% of their mean size.", "parts_in_r²SCAN_eV": {"initial_state": -1.23, "screening": -0.44}, "alignment_and_images_included_in_r²SCAN_eV": -0.41, "reference_sites_in_r²SCAN": [{"is_this_atom's": true, "share": 0.75, "neighbours": "3 Si at 1.73 to 1.74 Å", "Bader_charge_e": -2.31, "shift_from_the_mean_eV": 0.1}, {"share": 0.25, "neighbours": "3 Si at 1.73 Å", "Bader_charge_e": -2.31, "shift_from_the_mean_eV": -0.3}]}], "structure_in_r²SCAN": {"shape": "One Al lies on a 4-fold site of Si, with 4 N at 1.82 to 1.83 Å. One Ti lies on a 4-fold site of Si, with 4 N at 1.83 to 1.90 Å. Those two atoms are 3.13 Å apart.", "largest_force_eV_per_Å": 0.03, "triplet_above_the_closed_shell_at_this_structure_and_k_point_eV": 3.66, "nearest_and_most_shifted_atoms": {"columns": "atom, x, y and z (Å from the defect's middle), Bader charge (e), and initial-state shift (eV; Al 2p, N 1s, Si 2p and Ti 2p) from its own site in the perfect crystal, or for one of the defect's own atoms from its reference", "rows": ["Al1 0.139 -1.368 0.741 +2.42 +0.07", "Ti2 -0.138 1.369 -0.741 +2.03 -0.76", "N3 1.582 -2.483 0.726 -2.31 -1.36", "N4 0.108 -0.438 -0.835 -1.99 -1.23", "N5 -1.339 -2.444 0.724 -2.32 -1.34", "N6 0.110 -0.376 2.284 -2.32 -1.38", "N7 1.636 2.020 -0.729 -2.07 -0.74", "N8 -0.995 1.822 -2.366 -2.09 -0.88", "N9 -0.988 1.802 0.899 -2.09 -0.95", "Si10 0.113 -1.365 3.649 +3.08 -0.73", "Si11 -0.105 1.288 -3.707 +3.09 -0.53", "Si12 0.118 -1.391 -2.226 +3.08 -0.73", "N13 0.112 4.343 -0.730 -2.32 -0.11", "Si14 3.105 -1.767 0.720 +3.09 -0.69", "Si15 1.743 3.715 -0.727 +3.08 -0.41", "Si16 -0.098 1.303 2.266 +3.09 -0.91"]}, "references": {"Al_Si(-1)": "One Al lies on a 4-fold site of Si, with 4 N at 1.83 Å.", "Ti_Si(0)": "One Ti lies on a 4-fold site of Si, with 4 N at 1.88 Å."}, "primitive_cell_Å": ["0.0000 0.0000 -2.9061", "3.8027 -6.5865 0.0000", "-7.6055 0.0000 0.0000"], "supercell_matrix": [[0, 2, 1], [0, 1, -1], [-4, -1, 0]], "nearest_image_Å": 13.2}, "run_times": ["r²SCAN relaxation in VASP, with core levels and a triplet's single point, 3 runs (168 atoms): 352 to 665 s each on 16 vCPUs (AMD EPYC).", "r²SCAN relaxation of the perfect cell in VASP, with core levels and Bader charges (168 atoms): 447 s on 16 vCPUs (AMD EPYC).", "r²SCAN single point in VASP, and its Bader charges in critic2, 4 runs (168 atoms): 176 to 274 s each on 16 vCPUs (AMD EPYC, Intel Xeon).", "r²SCAN single points without a core hole and with each, in VASP, from a semilocal warm-up, 4 runs (168 atoms): 450 to 2,045 s each on 16 vCPUs (AMD EPYC).", "HSE06 single point without a core hole, in VASP, from a semilocal warm-up, 4 runs (168 atoms): 628 to 847 s each on 16 vCPUs (AMD EPYC, Intel Xeon).", "HSE06 single point with a core hole, in VASP, from a semilocal warm-up, 7 runs (168 atoms): 589 to 5,969 s each on 16 vCPUs (AMD EPYC, Intel Xeon).", "PBEsol single points without a core hole and with each, in VASP, from a semilocal warm-up, 4 runs (168 atoms): 195 to 577 s each on 16 vCPUs (AMD EPYC, Intel Xeon).", "PBEsol single point without a core hole, in VASP, from a semilocal warm-up (168 atoms): 168 s on 16 vCPUs (AMD EPYC)."]}